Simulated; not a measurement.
{"formula": "YIr3B2", "space_group": "P6/mmm", "property": "surface energy and work function", "of": {"face": "(1 0 -1 1)", "termination": "half a plane of Ir, with B at 0.43 Å beneath it as cut"}, "method": {"name": "r²SCAN on a slab", "program": "dft", "known_error": "In our r²SCAN tests, work functions were 0.2 eV too low on average and up to 0.7 (37 faces of 16 crystals), and five elements' mean surface energies within 21% of measurement; compounds' are untested."}, "notes": ["The surface stress is rough: in our test on one face of a metal, it went from 0.8 to 1.9 N/m with the mesh and the thickness.", "The cut leaves half of one plane on each side, and a face that ends in a whole plane can have very different values.", "The slab is bare and stoichiometric. A learned potential (PET-OMat) chose its cut and starting positions, from which r²SCAN relaxed it. A reconstruction may have been missed, and no other thickness was tried.", "The values leave out spin–orbit coupling."], "values": {"surface_energy_J_per_m2": 1.94, "work_function_eV": 4.17, "tensile_surface_stress_averaged_over_directions_N_per_m": -0.1, "outer_atoms_move_out_from_slab_middle_A": {"Ir": -0.44}}, "structure": {"cell": {"a": 5.444, "c": 3.125}, "sites": [["Y", "1a", 0, 0, 0], ["Ir", "3g", 0.5, 0, 0.5], ["B", "2c", "1/3", "2/3", 0]], "relaxed_in": "r²SCAN", "starting_structure": "a measured one from the Crystallography Open Database", "slab": {"atoms": 60, "thickness_A": 13.0, "surface_cell": {"a": 6.28, "b": 9.93, "gamma": 81.0}}}, "ground_state": {"method": "r²SCAN", "program": "dft", "energy_above_hull_meV_per_atom": 13, "magnetic_order": "none"}, "notes_on_the_results": {"notes": ["The cut breaks 19.5 Ir–B (2.22 Å), 19.5 Y–Ir (3.14 Å), 6.5 Ir–Ir (2.72 Å), 6.5 Y–B (3.14 Å) and 3.2 Y–Y (3.12 Å) bonds per nm², for the two new faces together.", "Another cut of this face gives 1.96 J/m², as the mean of its two sides.", "The remaining notes are on the crystal's structure and ground state.", "The crystal's relaxation began in space group C2/m with 6 atoms in the primitive cell, and ended within 0.03 Å of the higher symmetry of space group P6/mmm."]}, "run_times": {"this_property": ["The learned potential PET-OMat, first guess at the structure, which DFT may not use (6 atoms): 11 s on 4 vCPUs (Intel Xeon).", "The learned potential PET-OMat, screening and relaxations of candidate slabs, 4 runs (at most 112 atoms): from 49 s (1 face) to 3.6 min (11 faces) on 16 vCPUs, summing to 6.6 min.", "r²SCAN relaxation in a fixed cell, 5 runs (cell with vacuum): from 29 s (18 atoms, 84 k-points, 5 steps) to 2.1 min (60 atoms, 24 k-points, 8 steps) on 16 vCPUs (AMD EPYC), summing to 6.7 min.", "r²SCAN single point, 8 runs: from 12 s (6 atoms, 2,520 k-points) to 1.8 min (60 atoms, 60 k-points, cell with vacuum) on 16 vCPUs (AMD EPYC), summing to 8.0 min.", "r²SCAN single point, 2 runs (6 atoms): 18 s (2,100 k-points) and 45 s (2,250 k-points) on 4 vCPUs (AMD EPYC).", "Together these used 5.7 vCPU-hours.", "These runs were for 5 cuts of its faces together."]}}